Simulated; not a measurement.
{"formula": "CdAlSbTe", "space_group": "R3m", "property": "point defect", "of": {"defect": "interstitial H"}, "method": {"name": "r²SCAN+rVV10 supercell at one k-point, searched from several starting structures in PBEsol, corrected for its size, and set against HSE06's band edges", "program": "VASP 6.6.1, with our DFT code for the band edges and the permittivity, and pydefect 0.10.1 for the correction", "known_error": "Hydrogen's levels were 0.07 eV from measured ones on average in eight semiconductors; formation energies were 0.5 eV off for Schottky and Frenkel pairs, nearly all in halides, and a like calculation of neutral oxygen vacancies was 0.8 eV off."}, "notes": ["Charges from +1 to −1 were calculated, in a supercell of 48 atoms whose images lie 11.8 Å apart. There, at one mean-value k-point, away from Γ, VASP relaxed eleven defect structures with PBEsol, and then, with r²SCAN+rVV10, the best at each charge that the defect held. A relaxation stops, often at its first step in the second functional, once it is predicted to gain under 4 meV more in the first or 8 meV in the second, and that gain is counted. One that runs out of steps may have up to 50 meV left. The size correction (after Kumagai and Oba) uses a static permittivity of 11.0 to 11.6 by axis.", "H₂ is taken as no richer than at 1000 K and 1 bar, and all else is at 0 K.", "Only its likeliest places were calculated, so a lower one may have been missed. Only the nearest neighbours are listed, so longer bonds may be left out.", "The remaining notes are on the crystal's structure and ground state.", "The gap in r²SCAN+rVV10 is typically 20 to 30% too narrow, by our tests.", "With spin–orbit coupling a gap in r²SCAN+rVV10 is usually too narrow, so it needn't be nearer the real one than the gap without."], "caution": "Some of these results are doubtful; see the notes after them.", "structure": {"cell": {"a": 4.44, "c": 22.177}, "sites": [["Cd", "3a", 0, 0, 0], ["Al", "3a", 0, 0, 0.4946], ["Sb", "3a", 0, 0, 0.1249], ["Te", "3a", 0, 0, 0.614]], "relaxed_in": "r²SCAN+rVV10", "starting_structure": "a calculated one from the Materials Project"}, "values": {"host_band_gap_eV": 1.78, "stable_charges": [1, -1], "transition_levels": [{"charges": "+1/-1", "above_valence_band_eV": 0.87, "below_conduction_band_eV": 0.91}], "formation_energy_with_fermi_level_at_valence_band_top_eV": {"+1": 0.99, "-1": 2.72}, "formation_energy_with_fermi_level_in_mid_gap_eV": 1.84, "growth_for_these_energies": {"favours_the_defect": "most", "chemical_potentials_from_elements_at_0_K_eV": {"H": -0.71}, "in_equilibrium_with": ["H₂ gas at 1000 K and 1 bar"]}}, "ground_state": {"method": "r²SCAN+rVV10", "program": "our DFT code", "energy_above_hull_meV_per_atom": 15, "magnetic_order": "none"}, "notes_on_the_results": {"notes": ["Aligned by the mean electrostatic potential, HSE06's valence-band top lies 0.21 eV below r²SCAN+rVV10's, and its conduction-band bottom 0.08 eV above r²SCAN+rVV10's, whose gap is 1.49 eV with the supercell's settings. These values leave out spin–orbit coupling, which narrows the ground state's gap by 0.23 eV. Unless it is said below, a deep level stays put while those edges move, so its depth changes by that edge's shift.", "The level (+1/−1) takes more than one electron at once (negative U), and there the charge 0 lies 0.61 eV higher with its hole self-trapped (and its self-interaction taken out).", "At a charge of +1, it has 1 Sb at 1.75 Å and 1 Cd at 2.04 Å, and one Cd atom has moved 0.7 Å away from it. At a charge of −1, it has 2 Al at 1.80 Å.", "These further numbers aren't settled. The distortion that traps the hole costs 0.70 eV, so that its light would peak at 0.83 eV.", "With the Fermi level at the valence-band top, the formation energy is 2.47 eV at a charge of 0. By these runs that charge is never stable."]}, "run_times": {"this_property": ["Our DFT code, r²SCAN single point, 2 runs (4 atoms): 2 s (75 k-points) and 7 s (338 k-points) on 4 vCPUs.", "Our DFT code, r²SCAN single point with band energies, 3 runs (4 atoms): from 3 s (75 k-points, bands at 3 k-points) to 14 s (196 k-points, bands at 4 k-points) on 4 vCPUs (AMD EPYC), summing to 23 s.", "Our DFT code, HSE06 single point with band energies (4 atoms, 75 k-points, bands at 1 k-point): 25 s on 16 vCPUs (AMD EPYC).", "Our DFT code, r²SCAN DFPT Γ-point phonons, permittivity and Born charges with their ground state (4 atoms, 108 k-points, 432-point k-mesh for the density and further k-points of its own for the field's response): 3.5 min on 4 vCPUs (Intel Xeon).", "pydefect, finite-size charge corrections, 14 runs: 2 s each on 4 vCPUs (Intel Xeon), summing to 28 s.", "Its runs, timed or not, include those on the perfect crystal, and any on an element, but not those behind its hull of competing phases."]}}